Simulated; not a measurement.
{"formula": "MgMnVF6", "space_group": "P4_2nm", "property": "magnetic ground state among collinear orders", "method": {"name": "r²SCAN+U (U = 1.7 eV on Mn and 1 eV on V)", "program": "dft", "known_error": "On oxides and halides with a U in our tests, it told rightly whether a magnet has a net moment or is an antiferromagnet in 158 of 184, missed measured ordered moments by 0.3 μB on average, and gave an order to 10 of 11 that really have none. Its competing phases and elements may have used one too. Put on one zero, their energies agreed within 0.13 meV per atom in nine of ten, but about one magnetic run in fifty ended in another state."}, "notes": ["The moments are spins alone, and a site's is that within a sphere whose radius is about 0.4 of its atom's shortest bond.", "In our tests on five chlorides and bromides, the gap in r²SCAN with a U was up to 1.5 eV too narrow. We have tested no fluoride, whose gap may be several eV too narrow."], "caution": "Some of these results are doubtful; see the notes after them.", "structure": {"cell": {"a": 4.783, "c": 9.566}, "sites": [["Mg", "2a", 0, 0, 0], ["Mn", "2a", 0, 0, 0.3334], ["V", "2a", 0, 0, 0.6658], ["F", "4c", 0.1897, 0.1897, 0.8395], ["F", "4c", 0.1932, 0.1932, 0.1576], ["F", "4c", 0.2057, 0.2057, 0.5018]], "relaxed_in": "r²SCAN+U (U = 1.7 eV on Mn and 1 eV on V)", "starting_structure": "a calculated one from the Alexandria database"}, "values": {"magnetic_order": "ferrimagnetic", "kind_of_order_is_decided_in_this_method": true, "net_moment_μB_per_formula_unit": 2.0, "magnetisation_T": 0.21, "site_moments_μB": {"Mn": 4.25, "V": -2.28}, "list_of_orders": [{"order": "the ground state's order (spins opposed in all of the Mn–V pairs at 3.20 Å, all at 3.74 Å and none of the Mn–Mn pairs at 4.78 Å)", "energy_meV_per_magnetic_atom": -9.8}, {"order": "spins opposed in all of the Mn–V pairs at 3.20 Å, half at 3.74 Å and all of the Mn–Mn pairs at 4.78 Å", "energy_meV_per_magnetic_atom": -6.9}, {"order": "spins opposed in all of the Mn–V pairs at 3.20 Å, half at 3.74 Å and half of the Mn–Mn pairs at 4.78 Å", "energy_meV_per_magnetic_atom": -6.7}, {"order": "parallel spins", "energy_meV_per_magnetic_atom": 0}]}, "ground_state": {"method": "r²SCAN+U", "program": "dft", "energy_above_hull_meV_per_atom": 5}, "notes_on_the_results": {"notes": ["By their coarse meshes of k-points, the list's energies can be several meV off.", "Spins are opposed in all of the Mn–V pairs at 3.18 Å and in all at 3.74 Å.", "This is the lowest state found from 15 collinear starts. The list's distances and energies, per Mn or V atom, are from rougher runs with fewer k-points, on the structure relaxed from parallel spins. With the two compared states relaxed and with the full k-points, this state lies 10.3 meV per Mn or V atom below parallel spins. The list leaves out further states, from −6.3 up."]}}